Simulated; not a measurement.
{"formula": "Ti6NbIr5", "space_group": "Cmmm", "property": "relaxed structure and formation energy", "method": {"name": "r²SCAN", "program": "dft", "known_error": "On alloys and other crystals with few anions or none in our tests, it missed measured formation enthalpies by 0.05 eV per atom and volumes by 1.5% on average. Its competing phases and elements may have used any of our builds. Put on one zero, their energies agreed within 0.13 meV per atom in nine of ten, but about one magnetic run in fifty ended in another state."}, "notes": ["A learned potential took the relaxation's first steps, and DFT finished it. No distortion of lower symmetry was looked for, except any that an order of spins or orbitals brings, so the crystal may be unstable against one.", "The values with spin–orbit coupling rest on a further run, with no atom moved. All the others leave it out.", "The hull is built from a list of measured and predicted phases of these elements, in the same method. Most of those were relaxed by a learned potential and then loosely by DFT, which in a few left the potential's cell as it was.", "In our tests the cohesive energies of 22 transition metals missed by 0.4 eV per atom on average, and a compound carries its elements' errors in proportion.", "The states at the Fermi level are averaged over about 0.1 eV.", "A label such as Ti1 counts that element's sites, in the structure's order.", "The formation energy is relative to ω-Ti (lower in r²SCAN than its usual form), bcc Nb and fcc Ir."], "values": {"formation_energy_eV_per_atom": -0.854, "energy_above_hull_meV_per_atom": 10, "cohesive_energy_eV_per_atom": 6.7, "band_gap_eV": 0.0, "states_at_fermi_level_per_eV_per_atom": 0.49, "unenhanced_sommerfeld_coefficient_mJ_per_K2_per_mol_of_atoms": 1.15, "density_g_per_cm3": 12.3, "volume_Å3_per_atom": 15.09, "magnetic_order": "none", "formation_energy_with_spin_orbit_eV_per_atom": -0.851, "band_gap_with_spin_orbit_eV": 0.0, "states_at_fermi_level_with_spin_orbit_per_eV_per_atom": 0.48, "dimensions_of_bonding": 3, "is_polar": false, "nearest_neighbours_Å": {"Ti–Ir": 2.66, "Ti–Nb": 2.69}, "neighbours": {"Ti1": "2 Nb at 2.69 Å, 6 Ir (4 at 2.71 and 2 at 2.72 Å) and 6 Ti (4 at 3.06, 1 at 3.19 and 1 at 3.24 Å)", "Ti2": "7 Ir at 2.66 to 2.71 Å, 1 Nb at 2.69 Å and 6 Ti (4 at 3.06, 1 at 3.18 and 1 at 3.25 Å)", "Nb": "8 Ti at 2.69 Å and 6 Ir (4 at 3.09 and 2 at 3.22 Å)", "Ir1": "8 Ti at 2.71 Å, 4 Ir at 3.07 Å and 2 Nb at 3.22 Å", "Ir2": "8 Ti (2 at 2.66, 4 at 2.69 and 2 at 2.72 Å), 2 Ir at 3.01 Å and 2 Nb at 3.09 Å", "Ir3": "8 Ti (2 at 2.70 and 6 at 2.71 Å) and 4 Ir (2 at 3.06 and 2 at 3.07 Å)"}, "lowest_mixture_of_other_formulas": [{"formula": "TiIr", "space_group": "Cmmm", "share_of_atoms": 0.5, "formation_energy_eV_per_atom": -0.957, "structure_is_from": "OQMD"}, {"formula": "Ti3NbIr2", "space_group": "Cmmm", "share_of_atoms": 0.5, "formation_energy_eV_per_atom": -0.738, "structure_is_from": "Alexandria"}], "energy_above_that_mixture_meV_per_atom": -6}, "structure": {"cell": {"a": 4.331, "b": 12.996, "c": 6.433}, "sites": [["Ti", "4k", 0, 0, 0.2478], ["Ti", "8n", 0, 0.3333, 0.2471], ["Nb", "2b", 0.5, 0, 0], ["Ir", "2c", 0.5, 0, 0.5], ["Ir", "4i", 0, 0.1696, 0], ["Ir", "4j", 0, 0.1671, 0.5]], "relaxed_in": "r²SCAN", "before_relaxation": {"source": "a calculated one from the Alexandria database", "space_group": "Cmmm", "cell": {"a": 4.362, "b": 13.079, "c": 6.437}, "sites": [["Ti", "4k", 0, 0, 0.2482], ["Ti", "8n", 0, 0.3335, 0.2474], ["Nb", "2b", 0.5, 0, 0], ["Ir", "2c", 0.5, 0, 0.5], ["Ir", "4i", 0, 0.1693, 0], ["Ir", "4j", 0, 0.1671, 0.5]]}}, "notes_on_the_results": {"notes": ["The crystal lies 10 meV per atom above another structure of this formula, one built by analogy with a form of Ti₆NbRh₅, in space group Immm. That structure has a formation energy of −0.864 eV per atom and 15.1 Å³ per atom, and is listed with 12 atoms in its primitive cell. On its own mesh of k-points, that structure's gap is zero in r²SCAN.", "The relaxed crystal is itself among the listed phases, one from Alexandria.", "No lower state came from starting with parallel or opposed spins. The first, coarse run had moments, which died in the relaxation."]}, "run_times": {"relaxation_and_ground_state": ["The learned potential PET-MAD, first guess at the structure, which DFT may not use (12 atoms): 15 s on 4 vCPUs (Intel Xeon).", "r²SCAN single point, 11 runs: from 8 s (12 atoms, 192 k-points, light settings) to 2.7 min (24 atoms, 96 k-points, spin-polarised, light settings) on 4 vCPUs, summing to 7.0 min.", "r²SCAN relaxation, 2 runs (12 atoms, 192 k-points, spin-polarised, 7 steps): 4 to 5 s each on one H100 GPU.", "r²SCAN relaxation (12 atoms, 480 k-points, 5 steps): 14 s on 16 vCPUs (AMD EPYC).", "r²SCAN single point with band energies (12 atoms, 240 k-points, bands at 214 k-points): 48 s on 4 vCPUs (Intel Xeon 6975P-C).", "r²SCAN single point with density of states (12 atoms, 144 k-points, 1,152-point k-mesh for the density of states): 20 s on 4 vCPUs (AMD EPYC 9R45).", "r²SCAN+SOC single point with density of states (12 atoms, 144 k-points, 1,152-point k-mesh for the density of states): 4 s on one H100 GPU.", "Together these used 37 vCPU-minutes and 13 s of an H100."]}}